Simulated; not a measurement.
{"formula": "Mg2RuZn", "space_group": "Imm2", "property": "optical response and colour of a metal", "method": {"name": "r²SCAN", "program": "dft", "known_error": "In our tests on 21 metals, its reflectance near 633 nm missed the measured one by 4 percentage points in the median, but by 19 to 28 in copper, TiN and AuAl₂, and in an earlier test by 38 in VN."}, "notes": ["The spectrum is that of independent particles, without local fields or spin–orbit coupling. The free electrons' damping isn't calculated, but taken as 0.1 eV. The transitions between bands are smeared by 0.1 eV, and their lifetimes, which would smooth peaks and dips, are left out.", "A reflectance is a flat surface's at normal incidence, and the colour is that of its mirror reflection in daylight. They and ε are means over polarisations. The film is free-standing and has that mean ε, and the sunlight is AM1.5G. The sphere is far smaller than the wavelength, and a value for a range is a mean over photon energy. The dip is the lowest clear local minimum from 390 to 750 nm, and its place is only rough.", "The lowest plasmon is taken as the first energy at which ε₁ rises through zero with an ε₂ under 2, or under 5 if that zero is sharp. The strongest peak of energy loss can lie far higher. Over 8 eV ε₁ often grazes zero, so the plasmon can be many eV wide, and another zero could have counted. Its energy hasn't been tested against measurement."], "structure": {"cell": {"a": 3.452, "b": 4.191, "c": 8.669}, "sites": [["Mg", "2a", 0, 0, 0], ["Mg", "2b", 0, 0.5, 0.2316], ["Ru", "2a", 0, 0, 0.4805], ["Zn", "2b", 0, 0.5, 0.7555]], "relaxed_in": "r²SCAN", "starting_structure": "a calculated one from the Alexandria database"}, "values": {"unscreened_plasma_energy_of_free_electrons_eV": 4.57, "least_unscreened_plasma_energy_over_polarisations_eV": 3.74, "polarisation_of_plasmon_and_onset": "along c", "lowest_plasmon_eV": 13.64, "interband_onset_eV": null, "reflectance_percent": {"450 nm": 43, "550 nm": 42, "633 nm": 47, "650 nm": 48}, "permittivity_at_633_nm": {"ε1": 2.6, "ε2": 14}, "dip_in_reflectance": {"wavelength_nm": 510, "reflectance_percent": 42}, "interband_ε2": {"0.5 eV": 26, "0.75 eV": 21, "1 eV": 18, "1.25 eV": 20, "1.5 eV": 17, "2 eV": 14, "3 eV": 15, "5 eV": 7.5}, "colour_CIELAB": {"L*": 72, "a*": 4, "b*": 0, "C*": 4}, "sunlight_absorbed_by_an_opaque_piece_percent": 48, "daylight_through_a_10_nm_film_percent": 33, "width_of_hyperbolic_range_eV": 0.0, "absorption_of_a_small_sphere_in_water_um2_per_um3": {"400 to 700 nm": 14, "700 to 1350 nm": 6.8}, "mean_interband_ε2_from_800_to_2500_nm": 20}, "ground_state": {"method": "r²SCAN", "program": "dft", "energy_above_hull_meV_per_atom": 104, "magnetic_order": "none"}, "notes_on_the_results": {"notes": ["The free electrons' plasma energy is 4.57 eV (3.7 along a, 4.7 along b and 5.1 along c). The plasmon is given for light polarised along c, where the crystal conducts best. That polarisation's ε₁ first rises through zero at 1.04 eV, but with an ε₂ of 21 that is too damped to count as a plasmon. The lowest zero that is sharp, or has little loss, is the plasmon at 13.64 eV.", "Up to 8 eV, the mean ε₂ of the transitions between bands has local peaks of 26 at 0.6 eV and 16 at 3.3 eV. For light polarised along c, the ε₂ of the transitions between bands is already over 1 at 0.3 eV, the lowest energy that is looked at, so no onset is given. A clear window, in which it stays under 1 just above the plasmon, is looked for only where the plasmon lies under 5 eV.", "At 633 nm, by axis, ε is 8.8 + 13i along a, −2.2 + 11i along b and 1.0 + 19i along c. Depending on the polarisation, it reflects 41% along a, 48% along b and 52% along c, a contrast of 11 points.", "The absorption of a small sphere of it in water has no strong, clear peak between 0.5 and 5 eV, but rises to 71 μm² per μm³ by 5 eV. The sphere's plasmon needs ε₁ near −3.5 and a small ε₂.", "From 0.73 eV to 2.11 eV, ε₁ is negative for one polarisation and positive for another, and that is the widest of several such stretches. But to count as hyperbolic it has to be larger in size than ε₂ in both, and no such range is 0.05 eV wide. Within that stretch it comes nearest at 0.94 eV, where ε is 9.6 + 16i along a, −22 + 28i along b and −5.2 + 18i along c."]}, "run_times": {"this_property": ["r²SCAN single point with independent-particle optics (4 atoms, 960 k-points, 480-point k-mesh for the optics, 50 bands, k·p interpolation between the k-points): 37 s on 4 vCPUs (AMD EPYC)."]}}